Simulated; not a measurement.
{"formula": "BiCrS2", "space_group": "P2_1/m", "property": "orbital make-up of the electronic states", "method": {"name": "r²SCAN+rVV10, with Löwdin's projections of the states", "program": "our DFT code", "known_error": "In our tests on 61 crystals, our DFT code and VASP agreed within 0.05 eV on a centre and 1 point on a share nine times in ten, but another choice of orbitals often changes a share by 10 to 60% of itself, and typically moves a centre by 0.1 eV, or by 0.3 for an early metal's d and 0.7 for a metal's p."}, "notes": ["Our DFT code projects the states on free atoms' orbitals, made orthogonal by Löwdin's method, and our own script averages over energy, so counts and shares are approximate.", "A shell's centre is the mean energy of the middle 80% of its filled states, over all its element's atoms, and its marks are the means around their 10% and 90% points. Its count includes its share of the bonds, so a formally empty shell has one too.", "Energies are from the Fermi level, and states are counted down to −17 eV. A shell may have gaps between its marks, so its centre is a mean and needn't be a level. Weight in a distant band can pull a mark far out, and the centre too.", "Densities of states are of both spins, and are converged to about 5%, except beside narrow peaks and in dips. Those at the Fermi level are averaged over about 0.1 eV, so beside a steep edge they take in its tail.", "The rest of the states lies in shells that aren't named, such as most elements' outer s, or in no orbital, as between the atoms. Most metals' empty p shells aren't projected on, so their neighbours' counts and shares take in part of that weight.", "These states are calculated without spin–orbit coupling, which would split Bi 6p.", "The remaining notes are on the crystal's structure and ground state.", "Without a U, r²SCAN+rVV10 can turn an insulating sulfide or selenide with moments into a metal, as r²SCAN did GaV₄S₈ in our tests, though most such metals had no gap in HSE06 either.", "r²SCAN+rVV10 can give a metal moments that are too large, or that the real one lacks, and can choose the wrong order."], "caution": "The crystal's structure or ground state is in some doubt; see the notes after the results.", "values": {"filled_shells": {"Bi 6s": {"electrons_per_atom": 1.9, "centre_eV": -10.96, "lower_mark_eV": -13.4, "upper_mark_eV": -5.9}, "Bi 6p": {"electrons_per_atom": 2.7, "centre_eV": -3.27, "lower_mark_eV": null, "upper_mark_eV": -0.7}, "Cr 3d": {"electrons_per_atom": 4.7, "centre_eV": -2.84, "lower_mark_eV": -6.2, "upper_mark_eV": -1.3}, "S 3p": {"electrons_per_atom": 4.7, "centre_eV": -3.7, "lower_mark_eV": -5.7, "upper_mark_eV": -1.5}}, "states_at_the_fermi_level_per_eV_per_atom": 0.13, "mean_states_per_eV_per_atom_in_ranges_from_the_fermi_level": {"−1.5 to 0 eV": 0.41, "−0.3 to 0 eV": 0.13, "0 to 0.3 eV": 0.14, "0 to 1.5 eV": 0.38}, "shares_at_the_fermi_level_percent": {"Bi 6p": 77, "S 3p": 7, "Cr 3d": 7, "Bi 6s": 6, "the rest": 4}, "states_at_the_fermi_level_per_eV_per_atom_of_its_element": {"Bi 6s": 0.028, "Bi 6p": 0.38, "Cr 3d": 0.033, "S 3p": 0.018}}, "structure": {"cell": {"a": 5.999, "b": 3.51, "c": 8.422, "beta": 104.04}, "sites": [["Bi", "2e", 0.25, 0.25, 0.0033], ["Cr", "2e", 0.7543, 0.25, 0.4992], ["S", "2e", 0.1402, 0.25, 0.6617], ["S", "2e", 0.3619, 0.25, 0.3452]], "relaxed_in": "r²SCAN+rVV10", "starting_structure": "a calculated one from the Alexandria database"}, "ground_state": {"method": "r²SCAN+rVV10", "program": "our DFT code", "energy_above_hull_meV_per_atom": 0, "magnetic_order": "antiferromagnetic"}, "notes_on_the_results": {"notes": ["Part of Bi 6p lies far down, among the s bands, which pull its lower mark down to −8.7 eV, so that isn't given as a value.", "Within 1.5 eV of the Fermi level the density of states, per eV and atom and averaged over about 0.1 eV, is highest (1.09) at −1.40 eV. It stays above half of that from −2.03 to −1.07 eV, which reaches beyond those 1.5 eV. Within 1.5 eV of the Fermi level it is lowest (0.12) at −0.35 eV.", "The remaining notes are on the crystal's structure and ground state.", "The crystal's relaxation began in space group P3m1 with 4 atoms in the primitive cell, and didn't keep that symmetry.", "The pattern of the opposed spins is in doubt, since the order that was lowest in rougher runs seems to lack a change of structure by which the ground state gained."]}, "run_times": {"this_property": ["Our DFT code, r²SCAN+rVV10 single point with density of states (16 atoms, 150 k-points, 912-point k-mesh for the density of states, spin-polarised): 2.5 min on 16 vCPUs (AMD EPYC)."]}}